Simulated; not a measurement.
{"formula": "NiRhB", "space_group": "F-43m", "property": "Bader charges", "method": {"name": "r²SCAN, with Bader's analysis of the density", "program": "our DFT code", "known_error": "In our tests on over 100 crystals, our DFT code's and VASP's mean charges of an element differed by 0.01 e in the median, and by about 0.3 e at most, in perchlorates, where our DFT code's match a calculation with all the electrons."}, "notes": ["A Bader charge is not an oxidation state: in a salt it's usually smaller, and in an alloy it also counts how the atoms share the space.", "Our own script averages the atoms' charges, and gives any maximum of the density on a bond between two like atoms of a non-metal or metalloid to those atoms.", "Electrons between the atoms, as in an electride, count as an atom's unless the density has a maximum there."], "structure": {"cell": {"a": 5.032}, "sites": [["Ni", "4a", 0, 0, 0], ["Rh", "4b", 0.5, 0.5, 0.5], ["B", "4c", 0.25, 0.25, 0.25]], "relaxed_in": "r²SCAN", "starting_structure": "a calculated one from the Alexandria database"}, "values": {"mean_charges_e": {"Ni": 0.2, "Rh": -0.2, "B": -0.01}, "mean_basin_volumes_Å3": {"Ni": 10.1, "Rh": 14.7, "B": 7.0}}, "ground_state": {"method": "r²SCAN", "program": "our DFT code", "energy_above_hull_meV_per_atom": 39, "magnetic_order": "none"}, "run_times": {"this_property": ["Our DFT code, r²SCAN single point with Bader charges (3 atoms, 19×19×19 k-mesh): 6 s on 4 vCPUs (AMD EPYC)."]}}